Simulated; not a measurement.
{"formula": "RuSi", "space_group": "Pm-3m", "property": "dilute substitutional solute", "of": {"solute": "As"}, "method": {"name": "r²SCAN supercell, relaxed in a fixed cell and corrected for its strain", "program": "dft", "known_error": "In pure non-magnetic metals, plain r²SCAN missed 22 measured heats of solution by 0.13 eV on average and up to 0.5, 32 changes of volume by 0.6 Å³ and up to 3.8, with transition metals' the worst, and 18 bindings with a vacancy by 0.07 eV and up to 0.2, and all three heats at saturation were 0.3 to 0.7 eV too high; no compound was checked."}, "notes": ["One atom of As took the place of one of Si or Ru in a supercell of 64 atoms that repeats every 10.1 Å, and the atoms were relaxed in the fixed cell. Each of two unlike sites was calculated.", "The remaining notes are on the crystal's structure and ground state.", "A real form can lie above another if it is made at high pressure or temperature. DFT can also misrank two forms, as r²SCAN puts rutile above anatase, and hcp Co above bcc."], "caution": "Some of these results are doubtful; see the notes after them.", "structure": {"cell": {"a": 2.913}, "sites": [["Ru", "1a", 0, 0, 0], ["Si", "1b", 0.5, 0.5, 0.5]], "relaxed_in": "r²SCAN", "starting_structure": "a calculated one from the Materials Project"}, "values": {"replaces": "Si", "heat_of_solution_from_its_element_eV": 0.51, "chemical_potential_of_the_replaced_atom_for_that_heat_from_its_element_eV": -1.3, "heat_of_solution_at_saturation_eV": 1.19, "change_of_volume_Å3_per_solute_atom": 4.2, "strongest_binding_with_a_neighbouring_vacancy_that_is_not_rare_at_that_chemical_potential_eV": null}, "ground_state": {"method": "r²SCAN", "program": "dft", "energy_above_hull_meV_per_atom": 10, "magnetic_order": "none"}, "notes_on_the_results": {"notes": ["With a lone vacancy of Si, a check fails. It seems to shift the Fermi level of so small a supercell, which can make its energy far too high. So any figure below for the binding energy is only as calculated, and doesn't count as a value.", "Its heat of solution on Si is 0.51 eV, counted from black As (space group Cmce, not its usual form). That is for the growth of the host that favours the solute most, with a chemical potential, counted from the element at 0 K, of −1.30 eV for Si, in equilibrium with elemental Ru. The heat would be 4.78 eV on Ru, in the growth that favours each. So those differences needn't be site preferences. The As prefers the site of Si to that of Ru by 5.05 eV where the host is grown poorest in Si, and the site of Si to that of Ru by 3.49 eV where it is poorest in Ru. At saturation the heat on Si is 1.19 eV, with chemical potentials, counted from the elements at 0 K, of −0.68 eV for As and −1.30 eV for Si, in equilibrium with elemental Ru and solid RuAs₂ from the Materials Project. The higher the heat at saturation, the less dissolves.", "With the As on Si, relaxing moves the nearest atoms: 8 Ru by 0.03 Å outwards; 6 Si by 0.04 Å outwards. The As stays on the site, and as nearest neighbours has 8 Ru at 2.55 Å and 6 Si at 2.95 Å. By the cell's stress and the host's bulk modulus, each atom of As would swell the crystal by 4.2 Å³, or 34% of a mean atom's volume. For the fixed cell's strain, 0.01 eV has been taken off its energy there. This state has no moments, and no run started with one on the solute.", "On Ru the As would change the volume by +7.3 Å³, and has 8 Si at 2.61 Å and 6 Ru at 2.93 Å.", "Its binding energy with a vacancy of Si at 2.91 Å is 0.30 eV, so they attract. There the As, which is on Si, moves 0.16 Å towards the empty site. With other neighbours it is 0.33 eV for Ru at 2.52 Å. Each is counted from the solute and the vacancy in cells of their own, with every cell corrected for its strain. A lone vacancy takes −0.85 eV on Si and 2.07 eV on Ru, in the growth for which the heat of solution is given. A kind that takes over 0.3 eV more than the cheapest is rare, and its binding doesn't count.", "No site between the atoms was calculated. Each cell was relaxed again after the As, or a lone vacancy's neighbour, had been pushed 0.3 Å off its place, so that no symmetry could hold it. That gained no more than 0.02 eV. A lower form may still have been missed. Zero-point motion and the entropy of vibrations are left out.", "The remaining notes are on the crystal's structure and ground state.", "The crystal lies 10 meV per atom above another structure of this formula, one from the Materials Project in space group P2_13."]}, "run_times": {"this_property": ["Choice of a supercell: 3 s on 16 vCPUs (AMD EPYC).", "r²SCAN single point, 3 runs (2 atoms, 6,912 k-points): 5 to 6 s each on 4 vCPUs (AMD EPYC), summing to 16 s.", "r²SCAN single point, 12 runs: from 18 s (64 atoms, 3×3×3 k-mesh, spin-polarised) to 2.3 min (63 atoms, 6×6×6 k-mesh) on 16 vCPUs (AMD EPYC), summing to 10 min.", "r²SCAN relaxation in a fixed cell, 18 runs (3×3×3 k-mesh): from 16 s (64 atoms, 3 steps) to 1.9 min (64 atoms, 5 steps) on 16 vCPUs (AMD EPYC), summing to 16 min.", "Together these used 7.1 vCPU-hours.", "Its runs, timed or not, include those on the perfect crystal, but not any shared ones behind its elements' energies and its competing phases."]}}